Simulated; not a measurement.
{"formula": "MgO", "space_group": "Fm-3m", "property": "relaxed structure and ground state", "method": {"name": "optB88-vdW", "program": "VASP 6.6.1", "in_general": "The crystal is relaxed with density functional theory in VASP, a plane-wave PAW code, using optB88-vdW, a nonlocal van der Waals functional, with spin. DFT starts from a learned potential's guess (PET-MAD or PET-OMat) where that lies near the starting structure, and from the starting structure too where the guess goes far. A few collinear magnetic orders are tried wherever a moment survives, and the relaxation keeps the starting symmetry unless such an order lowers it. All this is at 0 K, for perfectly ordered crystals, without zero-point energy, spin–orbit coupling or a Hubbard U. VASP gives the energies, forces and stresses, and our own optimiser moves the atoms and the cell, with the stress corrected for the finite cutoff."}, "structure": {"cell": {"a": 4.23}, "sites": [["Mg", "4a", 0, 0, 0], ["O", "4b", 0.5, 0.5, 0.5]], "relaxed_in": "optB88-vdW", "starting_structure": "a measured one from the Crystallography Open Database", "before_relaxation": {"space_group": "Fm-3m", "cell": {"a": 4.212}, "sites": [["Mg", "4a", 0, 0, 0], ["O", "4b", 0.5, 0.5, 0.5]]}}, "values": {"volume_Å3_per_atom": 9.46, "density_g_per_cm3": 3.54, "formation_energy_eV_per_atom": -3.022, "band_gap_eV": 4.81, "least_direct_gap_eV": 4.81, "magnetic_order": "none"}, "measured": ["Measured at 298 K: a = 4.212 Å (Fiquet et al., Physics and Chemistry of Minerals, 1999; COD 9006768). The relaxed volume is 1.3% larger."], "notes_on_the_results": {"notes": ["Relaxed MgO: space group Fm-3m, 2 atoms in the primitive cell, 9.46 Å³ per atom, 3.54 g/cm³", "Neighbours: Mg has 6 O at 2.12 Å [MgO₆ octahedron]. O has 6 Mg at 2.12 Å. The shortest Mg–Mg distance is 2.99 Å.", "Formation energy: −3.022 eV per atom, from hcp Mg (space group P6_3/mmc) and O₂ molecules.", "Magnetism: no moments survive from a start with parallel spins.", "Band gap (optB88-vdW): 4.81 eV, direct, at Γ."]}, "run_times": {"this_calculation": ["VASP, optB88-vdW single point, 2 runs (2 atoms): 10 s (10×10×10 k-mesh) and 14 s (6×6×6 k-mesh, spin-polarised, light settings) on 16 vCPUs (AMD EPYC).", "The learned potential PET-OMat, finite-difference Hessian to precondition DFT's relaxation (2 atoms): 10 s on 4 vCPUs (AMD EPYC).", "VASP, optB88-vdW relaxation (2 atoms, 6×6×6 k-mesh, 3 steps): 34 s on 16 vCPUs (AMD EPYC).", "VASP, optB88-vdW single point with band energies (2 atoms, 8×8×8 k-mesh, bands at 110 k-points): 36 s on 16 vCPUs (AMD EPYC).", "Together these used 26 vCPU-minutes."]}}